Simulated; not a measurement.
{"formula": "BaPd5P3", "space_group": "Cmcm", "property": "relaxed structure and formation energy", "method": {"name": "r²SCAN", "program": "dft", "known_error": "On compounds other than oxides and halides in our tests, it missed measured formation enthalpies by 0.06 eV per atom and volumes by 1.6% on average. Its competing phases and elements may have used any of our builds. Put on one zero, their energies agreed within 0.13 meV per atom in nine of ten, but about one magnetic run in fifty ended in another state."}, "notes": ["A learned potential took the relaxation's first steps, and DFT finished it. No distortion of lower symmetry was looked for, except any that an order of spins or orbitals brings, so the crystal may be unstable against one.", "The hull is built from a list of measured and predicted phases of these elements, in the same method. Most of those were relaxed by a learned potential and then loosely by DFT, which in a few left the potential's cell as it was.", "In our tests the cohesive energies of 22 transition metals missed by 0.4 eV per atom on average, and a compound carries its elements' errors in proportion.", "The states at the Fermi level are averaged over about 0.1 eV.", "A label such as Pd1 counts that element's sites, in the structure's order.", "The formation energy is relative to bcc Ba, fcc Pd (ferromagnetic in r²SCAN, unlike the real metal; the moments lower that metal by about 10 meV per Pd atom) and black P (measured enthalpies usually start from red P or else from white P, which lies higher).", "Our list of phases has no other structure of this formula, so none was compared."], "structure": {"cell": {"a": 3.879, "b": 12.718, "c": 12.762}, "sites": [["Ba", "4c", 0, 0.1497, 0.25], ["Pd", "4a", 0, 0, 0], ["Pd", "8f", 0, 0.209, 0.5725], ["Pd", "8f", 0, 0.437, 0.1456], ["P", "4c", 0, 0.8734, 0.25], ["P", "8f", 0, 0.3863, 0.5365]], "relaxed_in": "r²SCAN", "before_relaxation": {"source": "a calculated one from the Alexandria database", "space_group": "Cmcm", "cell": {"a": 3.914, "b": 12.788, "c": 12.83}, "sites": [["Ba", "4c", 0, 0.1507, 0.25], ["Pd", "4a", 0, 0, 0], ["Pd", "8f", 0, 0.2086, 0.5727], ["Pd", "8f", 0, 0.4385, 0.1456], ["P", "4c", 0, 0.8748, 0.25], ["P", "8f", 0, 0.3865, 0.5365]]}}, "values": {"formation_energy_eV_per_atom": -0.736, "energy_above_hull_meV_per_atom": 3, "cohesive_energy_eV_per_atom": 4.37, "band_gap_eV": 0.0, "states_at_fermi_level_per_eV_per_atom": 0.4, "unenhanced_sommerfeld_coefficient_mJ_per_K2_per_mol_of_atoms": 0.95, "density_g_per_cm3": 8.04, "volume_Å3_per_atom": 17.49, "magnetic_order": "none", "dimensions_of_bonding": 3, "is_polar": false, "nearest_neighbours_Å": {"Pd–P": 2.3, "Ba–P": 3.38}, "neighbours": {"Ba": "7 P (4 at 3.38, 2 at 3.44 and 1 at 3.51 Å) and 8 Pd (4 at 3.48 and 4 at 3.59 Å)", "Pd1": "4 P at 2.46 Å and 6 Pd (4 at 2.80 and 2 at 2.81 Å)", "Pd2": "4 P (1 at 2.30, 1 at 2.50 and 2 at 2.68 Å) and 5 Pd (1 at 2.81, 2 at 2.84 and 2 at 2.88 Å) [PdP₄ tetrahedron, uneven bonds, angles 93 to 126°]", "Pd3": "4 P (1 at 2.41, 2 at 2.49 and 1 at 2.64 Å) and 5 Pd (1 at 2.66, 2 at 2.80 and 2 at 2.84 Å)", "P1": "6 Pd (4 at 2.49 and 2 at 2.50 Å) and 3 Ba (2 at 3.44 and 1 at 3.51 Å)", "P2": "7 Pd at 2.30 to 2.68 Å and 2 Ba at 3.38 Å"}, "shortest_distances_of_other_pairs_Å": {"Ba–Ba": 3.88}, "lowest_mixture_of_other_formulas": [{"formula": "BaPd8P4", "space_group": "I4/m", "share_of_atoms": 0.722, "formation_energy_eV_per_atom": -0.676, "structure_is_by_analogy": true}, {"formula": "BaPd2P2", "space_group": "P4/mmm", "share_of_atoms": 0.278, "formation_energy_eV_per_atom": -0.903, "structure_is_from": "the Materials Project"}], "energy_above_that_mixture_meV_per_atom": 3}, "notes_on_the_results": {"notes": ["Through its 7 P, Ba shares faces with 2 Ba, edges with 14 Pd, and corners with 4 Ba and 18 Pd. Through its 4 P, Pd1 shares edges with 2 Ba and 8 Pd, and corners with 4 Ba and 8 Pd (Pd–P–Pd 128 to 138°). Through its 4 P, Pd2 shares edges with 3 Ba and 5 Pd, and corners with 3 Ba and 13 Pd (Pd–P–Pd 93 to 138°). Through its 4 P, Pd3 shares edges with 3 Ba and 6 Pd, and corners with 4 Ba and 10 Pd (Pd–P–Pd 102 to 142°).", "The relaxed crystal is itself among the listed phases, one from Alexandria.", "No lower state came from starting with parallel spins."]}, "run_times": {"relaxation_and_ground_state": ["The learned potential PET-MAD, first guess at the structure, which DFT may not use (18 atoms): 15 s on 4 vCPUs (AMD EPYC).", "r²SCAN single point, 5 runs (18 atoms): from 18 s (40 k-points, spin-polarised) to 95 s (324 k-points) on 4 vCPUs, summing to 4.1 min.", "r²SCAN relaxation (18 atoms, 180 k-points, 5 steps): 61 s on 4 vCPUs (Intel Xeon Platinum 8488C).", "r²SCAN single point with band energies (18 atoms, 180 k-points, bands at 150 k-points): 2.0 min on 4 vCPUs (Intel Xeon Platinum 8488C).", "Together these used 30 vCPU-minutes."]}}